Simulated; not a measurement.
{"formula": "LiN3", "space_group": "C2/m", "property": "point defect", "of": {"defect": "N vacancy", "site": ["N", "2d", 0, 0.5, 0.5]}, "method": {"name": "r²SCAN supercell at one k-point, searched from several starting structures in PBEsol, corrected for its size, and set against HSE06's band edges", "program": "VASP 6.6.1, with our DFT code for the band edges and the permittivity, and pydefect 0.10.1 for the correction", "known_error": "Seven anion vacancies' levels were 0.6 eV from measured ones on average; formation energies were 0.5 eV off for Schottky and Frenkel pairs, nearly all in halides, and a like calculation of neutral oxygen vacancies was 0.8 eV off."}, "notes": ["The remaining notes are on the crystal's structure and ground state.", "r²SCAN makes azides too stable beside N₂. So an azide can seem stable though the real one would release energy by giving off N₂.", "The gap in r²SCAN is typically 20 to 30% too narrow, by our tests."], "caution": "Some of these results are doubtful; see the notes after them.", "values": {"host_band_gap_eV": 5.02, "stable_charges": [1, 0, -1], "transition_levels": [{"charges": "+1/0", "above_valence_band_eV": 3.39, "below_conduction_band_eV": 1.63}, {"charges": "0/-1", "above_valence_band_eV": 4.31, "below_conduction_band_eV": 0.71}], "formation_energy_with_fermi_level_at_valence_band_top_eV": {"+1": -2.8, "0": 0.6, "-1": 4.91}, "formation_energy_with_fermi_level_in_mid_gap_eV": -0.29, "growth_for_these_energies": {"chemical_potentials_from_elements_at_0_K_eV": {"N": 0.0}, "in_equilibrium_with": ["the phases into which the crystal would decompose, in its place"]}, "unpaired_electrons": {"+1": 0, "0": 1, "-1": 2}, "capture_of_a_carrier": {"charge_before": 0, "captures": "hole", "zero_phonon_line_eV": 3.39, "relaxation_energy_eV": 1.65, "mean_phonon_energy_meV": 137, "huang_rhys_factor": 12.0, "classical_barrier_to_nonradiative_capture_eV": 0.46, "emission_peak_if_radiative_eV": 1.75, "emission_width_at_300_K_eV": 1.12}}, "structure": {"cell": {"a": 5.541, "b": 3.296, "c": 4.849, "beta": 105.03}, "sites": [["Li", "2a", 0, 0, 0], ["N", "2d", 0, 0.5, 0.5], ["N", "4i", 0.3849, 0, 0.2605]], "relaxed_in": "r²SCAN", "starting_structure": "a calculated one from the Materials Project"}, "ground_state": {"method": "r²SCAN", "program": "our DFT code", "energy_above_hull_meV_per_atom": 52, "magnetic_order": "none"}, "notes_on_the_results": {"notes": ["Charges from +3 to −1 were calculated, in a supercell of 72 atoms whose images lie 9.7 Å apart. There, at one mean-value k-point, away from Γ, VASP relaxed 16 defect structures with PBEsol, and then, with r²SCAN, the best at each charge that the defect held. A relaxation stops, often at its first step in the second functional, once it is predicted to gain under 4 meV more in the first or 8 meV in the second, and that gain is counted. One that runs out of steps may have up to 50 meV left. The size correction (after Kumagai and Oba) uses a static permittivity of 6.6 to 13.4 by axis. Of two sites it is on the one that is lowest at a charge of +1, by 0.02 eV in PBEsol. Its other charges were started only there, and on another site its levels may differ.", "Aligned by the mean electrostatic potential, HSE06's valence-band top lies 0.47 eV below r²SCAN's, and its conduction-band bottom 0.37 eV above r²SCAN's, whose gap is 4.17 eV with the supercell's settings. Unless it is said below, a deep level stays put while those edges move, so its depth changes by that edge's shift.", "At a charge of +1, its 2 nearest N (at first 1.17 Å away) move about 0.6 Å inwards, and two N have formed a bond of 1.11 Å. At a charge of 0, with one unpaired electron and 87% of the atoms' spin on two N, its 2 nearest N (at first 1.17 Å away) move about 0.6 Å inwards, and two N have formed a bond of 1.19 Å. At a charge of −1, with two unpaired electrons and 83% of the atoms' spin on two N, its 2 nearest N (at first 1.17 Å away) move about 0.55 Å inwards, and two N have formed a bond of 1.29 Å.", "By these energies the crystal can't form from N₂ at 1000 K and 1 bar (−1.03 eV for N), so, of the growths that its competing phases allow, the one that needs the least of that gas is taken, whether or not it is the best. These energies put the crystal 48 meV per atom above its competing phases of other formulas, so it is taken as level with them, which narrows the chemical potentials' range or fixes them.", "At a charge of 0 the defect can capture a hole from the valence-band top, which frees 3.39 eV. The atoms then move, by 2.1 amu^½ Å in mass-weighted distance, and give 1.65 eV to phonons, so the emission peaks at 1.75 eV. Of that relaxation, 0.58 eV is the correction for the cell's size, mostly for the ions' polarisation beyond it. The motion and its forces are only those within the cell. By the forces that set off that motion, the phonons' mean energy is 137 meV, and so the Huang–Rhys factor is 12. That makes the band 1.12 eV wide at half its height in the cold, and 1.12 eV at 300 K. The two states' parabolas cross 0.46 eV up, which is the classical barrier to capture without light. Any error in HSE06's gap passes into these energies. Stiff modes rule the phonons' mean energy, so the Huang–Rhys factor is a lower bound. The hole is taken from its band's edge, though by this method it first traps itself in this crystal, by 0.56 eV, which would lower the zero-phonon line by as much. In our tests in GaN, this method's emission peaks were 0.15 to 0.9 eV too low.", "With the Fermi level less than 2.80 eV above the valence-band top, or less than 0.11 eV below the conduction-band bottom, its energy is below zero, so it would form until it had pushed the Fermi level back.", "By this method, the last electron at a charge of −1 is bound hardly more deeply, if at all, than one that traps itself in the perfect crystal, which gains 1.41 eV with its self-interaction avoided. So it may belong or pass to the host, and that charge may not be stable. Each charge's spin was chosen at a k-point that splits degenerate levels, and in PBEsol unless another came close there, so a higher one may be the true one. HSE06 often makes so wide a gap too narrow, by a few tenths of an eV or, in the widest, by over 2 eV, so levels may lie further from one edge or both than is given, and one just inside the true gap may be missed. The edges' error also passes into the formation energies of charged states, and of those with a shallow or localised carrier."]}, "run_times": {"this_property": ["Our DFT code, r²SCAN single point (4 atoms, 196 k-points): 6 s on 4 vCPUs (Intel Xeon).", "Our DFT code, HSE06 single point with band energies (4 atoms, 147 k-points, bands at 6 k-points): 8 s on 16 vCPUs (Intel Xeon).", "Our DFT code, r²SCAN single point with band energies (4 atoms, 405 k-points, bands at 4 k-points): 9 s on 4 vCPUs (Intel Xeon).", "Our DFT code, r²SCAN DFPT Γ-point phonons, permittivity and Born charges with their ground state (4 atoms, 196 k-points, further k-points of its own for the field's response): 13 s on 4 vCPUs (AMD EPYC).", "pydefect, finite-size charge corrections, 17 runs: 2 s each on 4 vCPUs, summing to 34 s.", "Its runs, timed or not, include those on the perfect crystal, and any on an element, but not those behind its hull of competing phases."]}}